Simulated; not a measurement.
{"formula": "ZrFeIr4Zn2", "space_group": "P4/mmm", "property": "relaxed structure and formation energy", "method": {"name": "r²SCAN", "program": "our DFT code", "known_error": "On magnetic metals in our tests, it missed measured formation enthalpies by 0.08 eV per atom and volumes by 2% on average. Its competing phases and elements may have used any of our builds. Put on one zero, their energies agreed within 0.13 meV per atom in nine of ten, but about one magnetic run in fifty ended in another state."}, "notes": ["A learned potential took the relaxation's first steps, and DFT finished it. No distortion of lower symmetry was looked for, except any that an order of spins or orbitals brings, so the crystal may be unstable against one.", "The values with spin–orbit coupling rest on a further run, with no atom moved and the spins started along c. All the others leave it out. In our tests on six compounds, our DFT code and VASP differed by 0.01 eV per atom on average in the coupling's effect on the formation energy.", "The hull is built from a list of measured and predicted phases of these elements, in the same method. Most of those were relaxed by a learned potential and then loosely by DFT, which in a few left the potential's cell as it was.", "In our tests the cohesive energies of 22 transition metals missed by 0.4 eV per atom on average, and a compound carries its elements' errors in proportion.", "The states at the Fermi level are averaged over about 0.1 eV.", "A label such as Zn1 counts that element's sites, in the structure's order.", "Our list of phases has no other structure of this formula, so none was compared.", "r²SCAN puts the magnetic metals Cr, Fe and Co too low in energy beside many of their compounds, so one that has been made can seem unstable, most of all where that element is among its competing phases. In our tests, the formation energies of CoSb, Co₂P, Zr₂Co, HfCo₂, FeGe, FeSi and Cr₃Si lay about 0.1 to 0.2 eV per atom above measured ones, but those of Pt's alloys with Cr or Fe (CrPt₃, FePt, FePt₃ and Fe₃Pt) lay about as far below.", "r²SCAN can give a metal moments that are too large, or that the real one lacks, and can choose the wrong order."], "values": {"formation_energy_eV_per_atom": -0.492, "energy_above_hull_meV_per_atom": 33, "cohesive_energy_eV_per_atom": 5.72, "band_gap_eV": 0.0, "states_at_fermi_level_per_eV_per_atom": 0.2, "unenhanced_sommerfeld_coefficient_mJ_per_K2_per_mol_of_atoms": 0.46, "density_g_per_cm3": 14.95, "volume_Å3_per_atom": 14.53, "magnetic_order": "ferromagnetic", "kind_of_order_is_decided_in_this_method": true, "net_moment_μB_per_formula_unit": 4.23, "formation_energy_with_spin_orbit_eV_per_atom": -0.471, "band_gap_with_spin_orbit_eV": 0.0, "states_at_fermi_level_with_spin_orbit_per_eV_per_atom": 0.21, "dimensions_of_bonding": 3, "is_polar": false, "nearest_neighbours_Å": {"Fe–Ir": 2.61, "Ir–Zn": 2.61, "Zr–Ir": 2.72}, "neighbours": {"Zr": "8 Ir at 2.72 Å and 6 Zn (4 at 3.06 and 2 at 3.11 Å)", "Fe": "8 Ir at 2.61 Å and 6 Zn (4 at 3.06 and 2 at 3.11 Å)", "Ir": "2 Fe at 2.61 Å, 4 Zn (2 at 2.61 and 2 at 2.72 Å), 2 Zr at 2.72 Å and 5 Ir (1 at 2.91 and 4 at 3.06 Å)", "Zn1": "8 Ir at 2.61 Å, 4 Fe at 3.06 Å and 2 Zr at 3.11 Å", "Zn2": "8 Ir at 2.72 Å, 4 Zr at 3.06 Å and 2 Fe at 3.11 Å"}, "lowest_mixture_of_other_formulas": [{"formula": "ZrIr3", "space_group": "Pm-3m", "share_of_atoms": 0.423, "formation_energy_eV_per_atom": -0.802, "structure_is_from": "the Materials Project"}, {"formula": "Ir4Zn9", "space_group": "I4/mmm", "share_of_atoms": 0.333, "formation_energy_eV_per_atom": -0.305, "structure_is_from": "our own calculations"}, {"formula": "Fe3Ir", "space_group": "P4/mmm", "share_of_atoms": 0.167, "formation_energy_eV_per_atom": -0.164, "structure_is_by_analogy": true}, {"formula": "ZrIr2Zn", "space_group": "Fm-3m", "share_of_atoms": 0.077, "formation_energy_eV_per_atom": -0.735, "structure_is_from": "the Materials Project"}], "energy_above_that_mixture_meV_per_atom": 33}, "structure": {"cell": {"a": 4.324, "c": 6.217}, "sites": [["Zr", "1a", 0, 0, 0], ["Fe", "1d", 0.5, 0.5, 0.5], ["Ir", "4i", 0, 0.5, 0.2659], ["Zn", "1b", 0, 0, 0.5], ["Zn", "1c", 0.5, 0.5, 0]], "relaxed_in": "r²SCAN", "before_relaxation": {"source": "a calculated one from the Open Quantum Materials Database", "space_group": "P4/mmm", "cell": {"a": 4.358, "c": 6.26}, "sites": [["Zr", "1a", 0, 0, 0], ["Fe", "1d", 0.5, 0.5, 0.5], ["Ir", "4i", 0, 0.5, 0.2667], ["Zn", "1b", 0, 0, 0.5], ["Zn", "1c", 0.5, 0.5, 0]]}}, "notes_on_the_results": {"notes": ["The formation energy is relative to ω-Zr (lower in r²SCAN than its usual form), ferromagnetic bcc Fe, fcc Ir and hcp Zn.", "Its electrons could fill whole bands, but these overlap the next by at least 1.43 eV."]}, "run_times": {"relaxation_and_ground_state": ["The learned potential PET-OMat, first guess at the structure, which DFT may not use (8 atoms): 9 s on 4 vCPUs (AMD EPYC).", "Our DFT code, r²SCAN single point, 9 runs: from 6 s (8 atoms, 256 k-points, light settings) to 32 s (16 atoms, 128 k-points, spin-polarised, light settings) on 4 vCPUs, summing to 3.1 min.", "Our DFT code, r²SCAN single point, 2 runs (spin-polarised): 19 s (16 atoms, 384 k-points) and 21 s (32 atoms, 64 k-points, light settings) on 16 vCPUs (AMD EPYC).", "Our DFT code, r²SCAN relaxation (8 atoms, 288 k-points, spin-polarised, 5 steps): 12 s on 16 vCPUs (AMD EPYC).", "Our DFT code, r²SCAN single point with band energies (8 atoms, 720 k-points, bands at 186 k-points, spin-polarised): 12 s on 16 vCPUs (AMD EPYC).", "Our DFT code, r²SCAN single point with density of states (8 atoms, 245 k-points, 1,960-point k-mesh for the density of states, spin-polarised): 8 s on 16 vCPUs (AMD EPYC).", "Our DFT code, r²SCAN+SOC single point with density of states (8 atoms, 245 k-points, 1,960-point k-mesh for the density of states): 27 s on 16 vCPUs (AMD EPYC).", "Together these used 39 vCPU-minutes."]}}